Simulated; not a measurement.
{"formula": "FeAl3", "space_group": "P4_2/mnm", "property": "surface energy and band edges", "of": {"face": "(1 1 1)", "terminations": ["2 Al, with Fe at 0.26 Å beneath it as cut", "Al, with 2 Al at 0.18 Å beneath it as cut"]}, "method": {"name": "r²SCAN on a slab, with HSE06 for the band edges that are marked so", "program": "dft", "known_error": "In our tests on ten faces, ionisation energies were on average 0.4 eV off in HSE06 and 0.8 in r²SCAN, and up to 1.1 and 1.7 too low (MgO), and seven faces' affinities 0.3 and 0.4 eV off on average, and up to 0.9 and 1.2; the surface energy is untested."}, "notes": ["The slab has no spin, so any moment that Fe would take up at the face is left out.", "The band edges given are the crystal's own.", "The surface stress is rough: in our test on one face of a metal, it went from 0.8 to 1.9 N/m with the mesh and the thickness.", "The cut breaks 23.7 Al–Al (2.75 to 2.97 Å), 13.3 Fe–Al (2.35 to 2.44 Å) and 1.5 Fe–Fe (2.73 Å) bonds per nm², for the two new faces together.", "The slab's two sides differ, so its energy and stress are their means, and any pair of numbers is in the order of the terminations.", "The slab is bare and stoichiometric. A learned potential (PET-OMat) chose its cut and starting positions, from which r²SCAN relaxed it, with its middle held. A reconstruction may have been missed.", "The remaining notes are on the crystal's structure and ground state.", "r²SCAN puts the magnetic metals Cr, Fe and Co too low in energy beside many of their compounds, so one that has been made can seem unstable, most of all where that element is among its competing phases.", "In an intermetallic compound, boride, carbide or silicide of a transition metal, the gap in r²SCAN can be too wide as well as too narrow."], "caution": "Some of these results are doubtful; see the notes after them.", "structure": {"cell": {"a": 6.239, "c": 6.265}, "sites": [["Fe", "4f", 0.1544, 0.1544, 0], ["Al", "4c", 0, 0.5, 0], ["Al", "8j", 0.344, 0.344, 0.2628]], "relaxed_in": "r²SCAN", "starting_structure": "a calculated one from the Alexandria database", "slab": {"atoms": 80, "thickness_A": 18.0, "surface_cell": {"a": 8.82, "b": 8.84, "gamma": 60.1}}}, "values": {"mean_surface_energy_J_per_m2": 1.84, "ionisation_energy_eV": [4.5, 4.49], "electron_affinity_eV": [4.22, 4.21], "ionisation_energy_hse06_eV": [4.47, 4.67], "electron_affinity_hse06_eV": [3.82, 4.02], "work_function_eV": [4.49, 4.48], "mean_tensile_surface_stress_averaged_over_directions_N_per_m": 1.4, "outer_atoms_move_out_from_slab_middle_A": [{"Al": -0.22}, {"Al": -0.03}]}, "ground_state": {"method": "r²SCAN", "program": "dft", "energy_above_hull_meV_per_atom": 19, "magnetic_order": "none"}, "notes_on_the_results": {"notes": ["The slab has no gap, because its faces have states of their own or charge passes between them. Moments or a larger reconstruction could open a gap and lower the energy.", "HSE06 was run on a mesh that is coarse for a slab with no gap, so its band edges are less sure.", "Another cut of this face gives 1.87 J/m²."]}, "run_times": {"this_property": ["The learned potential PET-OMat, first guess at the structure, which DFT may not use (16 atoms): 8 s on 4 vCPUs (AMD EPYC).", "The learned potential PET-OMat, screening and relaxations of candidate slabs, 3 runs (at most 128 atoms): from 89 s (1 face) to 6.2 min (13 faces) on 16 vCPUs, summing to 10 min.", "r²SCAN single point, 21 runs: from 19 s (48 atoms, 9 k-points, cell with vacuum) to 10 min (160 atoms, 35 k-points, cell with vacuum) on 16 vCPUs (Intel Xeon), summing to 54 min.", "r²SCAN single point, 5 runs: from 13 s (16 atoms, 150 k-points) to 36 s (32 atoms, 25 k-points, cell with vacuum) on 4 vCPUs (Intel Xeon), summing to 2.2 min.", "r²SCAN single point, 3 runs (16 atoms): from 16 s (891 k-points) to 3.4 min (882 k-points) on 4 vCPUs (Intel Xeon), summing to 4.6 min.", "r²SCAN single point (48 atoms, 49 k-points, cell with vacuum): 74 s on 16 vCPUs (Intel Xeon).", "r²SCAN single point, 2 runs: 5 s (32 atoms, 504 k-points) and 5 s (96 atoms, 28 k-points, cell with vacuum) on one H100 GPU.", "r²SCAN relaxation in a fixed cell, 4 runs (cell with vacuum): from 35 s (48 atoms, 9 k-points, 7 steps) to 80 s (96 atoms, 15 k-points, 5 steps) on 16 vCPUs (AMD EPYC), summing to 3.7 min.", "r²SCAN relaxation in a fixed cell, 9 runs (cell with vacuum): from 21 s (32 atoms, 16 k-points, 5 steps) to 4.3 min (160 atoms, 15 k-points, 6 steps) on 16 vCPUs (Intel Xeon), summing to 22 min.", "HSE06 single point with band energies (16 atoms, 54 k-points, bands at 3 k-points): 22 s on 16 vCPUs (Intel Xeon).", "r²SCAN single point with band energies, 2 runs (16 atoms, bands at 1 k-point): 11 s (5×5×5 k-mesh) and 13 s (54 k-points) on 4 vCPUs (Intel Xeon).", "r²SCAN single point with band energies, 3 runs (cell with vacuum): from 26 s (48 atoms, 25 k-points, bands at 10 k-points) to 7.5 min (160 atoms, 28 k-points, bands at 14 k-points) on 16 vCPUs (Intel Xeon), summing to 15 min.", "HSE06 single point, 5 runs (cell with vacuum): from 33 s (32 atoms, 9 k-points) to 18 min (96 atoms, 6 k-points) on 16 vCPUs (Intel Xeon), summing to 32 min.", "Together these used 38 vCPU-hours and 9 s of an H100.", "These runs were for 6 cuts of its faces together."]}}